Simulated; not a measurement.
{"material": "amorphous SiO₂/largely crystalline HfO₂ with an oxide layer of 75% Pa and 25% V", "family": "dipole layers between amorphous silica and largely crystalline hafnia", "design": {"dopant": "V", "codopant": "Pa", "share": 75}, "added_cations_1e14_per_cm2": {"Pa": 5.44, "V": 1.81}, "method": "Learned potentials made this structure. NEP89 quenched the two films, and PET-MAD relaxed them, and then, with every mass set to 25 u, melted the middle of the stack at 5000 K, held it at 3200 K for 4.5 ps, cooled it to 1400 K in 9 ps and then to 100 K, and relaxed it. r²SCAN at 500 eV (PAW, Γ point, dipole correction) then relaxed it for up to 12 steps, towards 0.12 eV/Å. Atoms tagged 0 stayed where the potentials put them, and those tagged 2 moved as one body. The undoped stacks' and crystalline oxides' values were calculated beforehand in the DFT code, with the same PAW files. A threshold shift is the vacuum step of a blank, which is the same stack with a layer of HfO₂, less this stack's.", "check_against_measurements": "This method missed its check: for six elements, differences between mean shifts were 0.32 V off, where 0.25 was allowed and predicting no change gives 0.44. That supports a large change's direction, and not its size. The other quantities are unchecked. No measured shift was compared for Pa. No measured shift was compared for V.", "limits": "There is no silicon channel, gate metal or fixed charge, and the layer was put at the interface by hand. The potentials have no explicit long-range electrostatics. PET-MAD's energies favour large dipoles more than r²SCAN's do, so it probably exaggerates differences between layers. The slab's free faces can set its gap. The melt's height is fixed by an assumed volume for each oxide, which the added thickness mostly repeats.", "note": "This is one small glass. Its step scatters from glass to glass by 0.6 to 1.2 V, depending on the layer, so only the mean of many is a prediction. A state's shares are as the DFT code divides it among the atoms, and another division would give other shares.", "zero_of_the_shifts": "The blank only adds HfO₂ to HfO₂, which should shift nothing, yet its vacuum step lies 0.26 ± 0.05 V from that of the stack with no layer, for an unknown cause. So the zero of these shifts is unsure by about that much, and those from the blank were mostly more negative than the measured ones.", "threshold_shift_of_all_cells_V": {"mean": -0.267, "standard_error": 0.06, "cells": 127, "mean_from_the_stack_with_no_layer": -0.001}, "r2SCAN": {"vacuum_step_hafnia_less_silica_eV": -0.654, "slab_gap_eV": 2.107, "highest_filled_state_shares": {"O": 0.95, "Si": 0.0, "Hf": 0.05, "V": 0.0, "Pa": 0.0}, "lowest_empty_state_shares": {"O": 0.23, "Si": 0.0, "Hf": 0.01, "V": 0.56, "Pa": 0.2}, "threshold_shift_V": -1.026, "largest_force_left_eV_per_angstrom": 0.11, "dopants": {"Pa": {"effective_coordination_number": 5.04, "oxygen_bond_angstrom": 2.16, "share_of_its_oxygens_on_Si": 0.31, "share_of_its_oxygens_on_Hf": 0.55}, "V": {"effective_coordination_number": 3.99, "oxygen_bond_angstrom": 1.732, "share_of_its_oxygens_on_Si": 0.0, "share_of_its_oxygens_on_Hf": 0.75}}, "Si_O_Si_bridges": 42, "oxygens_on_one_Si": 12, "O_O_bonds": 0}, "structure_from_the_learned_potentials": {"cell_angstrom": [10.5, 10.5, 30.0], "elements": "O O Si O O Si O Si Si O O O Si O O O O O O O O O O Si O O O O O Si Si O Si Si O O O O Si O O O O Si Si O Si Si Si O O Si Si O Si O O O Si O O O Si O Si O O Si O O O Si O O Hf O O O Hf O Hf O O O O O O Hf O O Hf O O O O O Hf O Hf O Hf O Hf O Hf Hf O Hf Hf Hf O Hf O O Hf O O Hf O Hf O Hf O O O O O O O O Hf Hf O Hf O O O O Hf O Hf O O O O O V O O O O O O O O O O O O Pa O O Pa Pa O O O V Pa O Pa Pa", "tags": "1011100100000111101111000110011001011110001000101000001011010010000110101212212112111221121111211222112222122221212121221122122111121112222112121111111111111111111111111111", "positions_angstrom": [[6.565, 6.95, 10.838], [4.267, 9.809, 8.809], [5.766, 7.164, 12.226], [5.138, 9.052, 18.801], [7.176, 10.154, 13.928], [1.011, 0.326, 6.762], [6.202, 9.382, 6.889], [6.624, 9.861, 12.45], [4.406, 6.244, 7.23], [1.91, 1.123, 5.66], [3.037, 5.492, 7.621], [6.726, 3.792, 5.201], [10.164, 8.204, 6.649], [0.871, 6.144, 10.148], [2.411, 8.584, 13.996], [2.877, 9.98, 16.865], [0.244, 5.767, 13.679], [7.624, 4.59, 7.619], [2.513, 6.951, 16.399], [7.813, 2.543, 11.61], [4.373, 6.456, 12.571], [9.934, 8.332, 13.345], [8.337, 10.475, 7.879], [10.288, 6.881, 9.19], [7.386, 8.302, 8.928], [1.841, 3.874, 9.336], [7.858, 9.236, 11.475], [5.408, 3.419, 7.483], [9.9, 5.67, 8.184], [0.259, 1.786, 14.594], [6.666, 5.278, 13.98], [10.489, 1.35, 7.467], [3.357, 1.663, 6.187], [0.993, 4.538, 10.532], [8.288, 2.269, 6.547], [10.109, 3.67, 10.736], [1.788, 4.49, 11.922], [3.33, 0.945, 10.381], [7.747, 7.963, 10.426], [9.252, 4.658, 5.697], [2.946, 2.609, 7.468], [0.332, 9.541, 6.036], [0.803, 3.128, 13.898], [2.288, 4.052, 7.796], [7.985, 3.82, 6.229], [8.599, 2.178, 9.183], [6.404, 3.359, 11.459], [4.647, 9.438, 7.268], [2.758, 10.222, 9.432], [0.233, 6.815, 6.014], [1.908, 10.267, 7.986], [6.268, 4.406, 8.472], [8.918, 1.454, 7.785], [4.84, 5.424, 5.865], [4.385, 1.197, 11.596], [10.433, 8.205, 8.263], [2.619, 5.056, 14.346], [6.499, 4.044, 9.997], [7.622, 9.087, 7.542], [9.265, 7.39, 10.392], [4.16, 0.255, 6.415], [5.475, 5.844, 8.439], [9.156, 2.332, 10.7], [4.175, 7.852, 7.021], [10.364, 5.351, 6.652], [8.543, 8.26, 6.489], [1.026, 4.237, 6.795], [1.329, 4.598, 13.474], [6.895, 6.758, 13.328], [4.233, 2.712, 5.271], [9.892, 0.936, 11.123], [5.255, 3.833, 5.886], [9.954, 4.932, 16.257], [6.727, 0.816, 24.739], [4.058, 4.352, 19.446], [6.73, 4.315, 24.749], [1.476, 0.814, 24.739], [8.269, 1.113, 20.289], [2.771, 9.556, 24.37], [7.263, 5.154, 17.188], [9.619, 7.984, 18.52], [9.497, 2.563, 22.98], [4.457, 4.518, 17.244], [0.094, 6.128, 18.996], [5.486, 0.861, 21.105], [9.168, 7.815, 24.791], [6.775, 6.062, 22.787], [6.836, 6.248, 20.561], [5.546, 2.796, 18.67], [6.772, 9.565, 22.782], [1.495, 6.1, 20.613], [2.66, 5.853, 18.832], [7.807, 7.696, 15.558], [3.902, 1.905, 16.356], [6.776, 2.572, 22.785], [0.278, 4.252, 21.094], [8.459, 3.567, 16.309], [1.524, 6.06, 22.787], [2.774, 2.559, 24.373], [6.728, 7.817, 24.74], [4.716, 9.57, 20.658], [1.679, 3.872, 17.087], [8.023, 9.562, 24.366], [4.244, 9.558, 22.98], [0.11, 0.813, 23.266], [8.024, 2.561, 24.37], [4.798, 9.135, 15.054], [8.024, 6.062, 24.372], [2.772, 6.057, 24.375], [0.109, 7.812, 23.266], [3.917, 7.809, 24.797], [2.088, 2.089, 17.487], [3.922, 4.308, 24.799], [5.221, 7.33, 16.776], [5.358, 7.81, 23.269], [0.288, 7.71, 21.183], [4.246, 6.06, 22.986], [9.238, 0.807, 18.617], [1.475, 7.809, 24.742], [0.112, 4.313, 23.27], [1.289, 8.408, 18.557], [1.263, 9.445, 20.618], [9.168, 0.81, 24.791], [9.495, 9.564, 22.974], [8.316, 2.504, 17.987], [3.916, 0.804, 24.793], [1.526, 2.569, 22.786], [5.495, 5.92, 19.04], [8.037, 7.322, 19.488], [5.42, 4.277, 21.05], [1.075, 5.744, 17.307], [5.363, 4.312, 23.273], [2.965, 2.594, 19.26], [1.427, 2.695, 20.683], [2.848, 7.836, 20.591], [4.248, 2.562, 22.986], [1.522, 9.56, 22.783], [9.172, 4.311, 24.793], [5.358, 0.81, 23.267], [7.896, 4.464, 20.444], [9.453, 6.547, 14.963], [1.479, 4.312, 24.748], [8.548, 9.697, 17.43], [9.496, 6.062, 22.983], [5.577, 7.781, 21.201], [4.921, 2.716, 11.487], [5.483, 2.187, 16.993], [8.087, 4.927, 14.642], [0.488, 0.509, 13.583], [10.271, 7.36, 16.606], [0.521, 1.773, 18.735], [6.07, 0.578, 17.056], [9.335, 2.049, 15.286], [5.463, 5.446, 15.045], [6.355, 4.34, 12.722], [5.464, 8.724, 12.438], [0.668, 0.87, 21.217], [5.861, 0.476, 11.57], [9.997, 9.665, 19.566], [6.964, 2.667, 20.472], [1.308, 1.289, 15.753], [1.736, 9.464, 10.491], [3.293, 8.252, 18.216], [3.666, 6.866, 14.597], [2.746, 4.423, 20.947], [3.652, 0.826, 13.01], [2.986, 10.236, 19.9], [5.68, 5.684, 17.211], [6.813, 9.321, 16.01], [6.482, 2.907, 15.862], [3.066, 10.418, 14.848], [0.074, 9.584, 12.022]]}, "structure_after_r2SCAN": {"cell_angstrom": [10.5, 10.5, 30.0], "elements": "O O Si O O Si O Si Si O O O Si O O O O O O O O O O Si O O O O O Si Si O Si Si O O O O Si O O O O Si Si O Si Si Si O O Si Si O Si O O O Si O O O Si O Si O O Si O O O Si O O Hf O O O Hf O Hf O O O O O O Hf O O Hf O O O O O Hf O Hf O Hf O Hf O Hf Hf O Hf Hf Hf O Hf O O Hf O O Hf O Hf O Hf O O O O O O O O Hf Hf O Hf O O O O Hf O Hf O O O O O V O O O O O O O O O O O O Pa O O Pa Pa O O O V Pa O Pa Pa", "tags": "1011100100000111101111000110011001011110001000101000001011010010000110101212212112111221121111211222112222122221212121221122122111121112222112121111111111111111111111111111", "positions_angstrom": [[6.596, 6.889, 10.786], [4.267, 9.809, 8.809], [5.779, 7.09, 12.156], [5.47, 9.116, 18.596], [7.124, 10.083, 13.93], [1.011, 0.326, 6.762], [6.202, 9.382, 6.889], [6.605, 9.8, 12.445], [4.406, 6.244, 7.23], [1.91, 1.123, 5.66], [3.037, 5.492, 7.621], [6.726, 3.792, 5.201], [10.164, 8.204, 6.649], [0.896, 6.151, 10.118], [2.553, 8.554, 13.978], [2.98, 10.116, 16.885], [0.18, 5.723, 13.404], [7.624, 4.59, 7.619], [2.798, 6.999, 16.361], [7.864, 2.525, 11.605], [4.403, 6.363, 12.511], [10.041, 8.352, 13.335], [8.337, 10.475, 7.879], [10.288, 6.881, 9.19], [7.386, 8.302, 8.928], [1.848, 3.854, 9.324], [7.862, 9.186, 11.486], [5.408, 3.419, 7.483], [9.9, 5.67, 8.184], [0.455, 1.816, 14.462], [6.789, 5.264, 13.938], [10.489, 1.35, 7.467], [3.357, 1.663, 6.187], [1.04, 4.552, 10.519], [8.288, 2.269, 6.547], [10.163, 3.669, 10.748], [1.933, 4.533, 11.847], [3.343, 0.946, 10.379], [7.757, 7.938, 10.415], [9.252, 4.658, 5.697], [2.946, 2.609, 7.468], [0.332, 9.541, 6.036], [0.96, 3.149, 13.74], [2.288, 4.052, 7.796], [7.985, 3.82, 6.229], [8.599, 2.178, 9.183], [6.463, 3.345, 11.442], [4.647, 9.438, 7.268], [2.769, 10.227, 9.424], [0.233, 6.815, 6.014], [1.908, 10.267, 7.986], [6.268, 4.406, 8.472], [8.918, 1.454, 7.785], [4.84, 5.424, 5.865], [4.436, 1.183, 11.566], [10.433, 8.205, 8.263], [2.53, 5.248, 14.368], [6.543, 4.042, 9.986], [7.622, 9.087, 7.542], [9.278, 7.382, 10.393], [4.16, 0.255, 6.415], [5.475, 5.844, 8.439], [9.196, 2.345, 10.685], [4.175, 7.852, 7.021], [10.364, 5.351, 6.652], [8.543, 8.26, 6.489], [1.026, 4.237, 6.795], [1.385, 4.666, 13.37], [6.908, 6.756, 13.282], [4.233, 2.712, 5.271], [9.92, 0.934, 11.099], [5.255, 3.833, 5.886], [10.215, 4.905, 16.073], [7.088, 0.824, 24.586], [4.357, 4.32, 19.327], [7.091, 4.323, 24.596], [1.837, 0.822, 24.586], [8.577, 1.083, 20.138], [3.132, 9.564, 24.217], [7.522, 5.183, 17.061], [9.937, 7.943, 18.407], [9.858, 2.572, 22.826], [4.76, 4.395, 17.155], [0.4, 6.078, 18.822], [5.847, 0.887, 20.955], [9.53, 7.824, 24.638], [7.136, 6.07, 22.634], [7.137, 6.208, 20.426], [5.845, 2.712, 18.576], [7.133, 9.574, 22.628], [1.8, 6.061, 20.443], [2.959, 5.812, 18.676], [8.003, 7.704, 15.455], [4.175, 1.879, 16.211], [7.137, 2.58, 22.632], [0.605, 4.268, 20.928], [8.712, 3.567, 16.2], [1.885, 6.068, 22.634], [3.135, 2.568, 24.22], [7.089, 7.825, 24.587], [5.126, 9.598, 20.497], [1.906, 3.775, 17.042], [8.384, 9.57, 24.212], [4.605, 9.566, 22.826], [0.471, 0.822, 23.112], [8.385, 2.57, 24.216], [4.824, 9.086, 15.105], [8.385, 6.071, 24.219], [3.134, 6.066, 24.221], [0.47, 7.821, 23.113], [4.278, 7.818, 24.644], [2.37, 1.977, 17.413], [4.283, 4.316, 24.646], [5.477, 7.307, 16.688], [5.719, 7.818, 23.116], [0.658, 7.708, 21.012], [4.607, 6.068, 22.833], [9.494, 0.751, 18.459], [1.837, 7.818, 24.589], [0.474, 4.321, 23.116], [1.574, 8.385, 18.472], [1.568, 9.472, 20.474], [9.529, 0.818, 24.637], [9.856, 9.572, 22.821], [8.596, 2.51, 17.879], [4.277, 0.813, 24.639], [1.887, 2.578, 22.633], [5.758, 5.914, 18.904], [8.344, 7.276, 19.348], [5.765, 4.267, 20.895], [1.368, 5.669, 17.136], [5.724, 4.32, 23.12], [3.254, 2.56, 19.145], [1.731, 2.696, 20.548], [3.248, 7.821, 20.34], [4.61, 2.57, 22.833], [1.883, 9.569, 22.63], [9.533, 4.319, 24.64], [5.719, 0.818, 23.114], [8.231, 4.46, 20.293], [9.624, 6.568, 14.861], [1.84, 4.32, 24.594], [8.756, 9.619, 17.34], [9.857, 6.071, 22.83], [5.95, 7.802, 21.039], [4.988, 2.69, 11.461], [5.736, 2.225, 16.862], [8.233, 4.956, 14.561], [0.646, 0.504, 13.484], [10.535, 7.334, 16.474], [0.791, 1.676, 18.597], [6.393, 0.618, 16.859], [9.53, 2.048, 15.15], [5.588, 5.41, 15.009], [6.436, 4.327, 12.697], [5.449, 8.649, 12.398], [0.987, 0.87, 21.067], [5.88, 0.404, 11.514], [10.288, 9.659, 19.421], [7.31, 2.665, 20.328], [1.542, 1.362, 15.594], [1.76, 9.449, 10.473], [3.566, 8.248, 18.156], [3.846, 6.917, 14.54], [3.071, 4.416, 20.824], [3.759, 0.845, 13.009], [3.336, 10.204, 19.777], [5.925, 5.643, 17.093], [6.935, 9.226, 16.07], [6.728, 2.949, 15.728], [3.179, 10.408, 14.832], [0.101, 9.595, 11.982]]}, "run_times": ["melt and quench of 2 cells with the learned potential PET-MAD, 64 runs (172 atoms): 1,989 to 6,439 s each on 4 vCPUs (AMD EPYC, Intel Xeon).", "r²SCAN relaxation, 128 runs (172 atoms): 423 to 2,079 s each on 16 vCPUs (AMD EPYC, Intel Xeon).", "HSE06 single point, 4 runs (172 atoms): 623 to 1,666 s each on 16 vCPUs (AMD EPYC, Intel Xeon)."]}